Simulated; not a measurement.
{"fragment": "SiH3CH3", "formula": "SiCH6", "covered_by": "F*, 18 in the cell, or 14.5 a nm²", "face": "tetragonal MoSi₂(112)", "about": "Part of a network of reactions for the thermal atomic layer deposition of MoSi2 on itself. The slab was cut from the crystal at rev-vdW-DF2's lattice (a = 3.215, c = 7.867 Å), and is 8.3 Å thick, with its lowest 57% of atoms held and Si outermost. In rev-vdW-DF2 it had the lowest surface energy of 19 endings of 9 low-index faces that aren't polar, each in its smallest cell, at chemical potentials midway between those of the film's equilibria with its two neighbouring solids. In rev-vdW-DF2's tests of this slab with Cl, CO and an adatom, a finer k-mesh than the energies' moved an energy of adsorption by up to 0.02 eV (1.8%), a wider cell (where the site was the same) by 0.03 eV (2.3%), and more held layers by 0.09 eV (7.4%), where the percentages are of those energies' mean size. Its outer atoms shift off their symmetric places, in patterns that lie within 0.02 eV a cell of one another. The film is taken to be this form of the crystal, though it may grow in another, or be amorphous.", "method": "Plane-wave PAW DFT in our DFT code. rev-vdW-DF2 made the structures and vibrations, from starts that learned potentials proposed, and r²SCAN+rVV10, optB88-vdW and RPBE are single points on those structures. optB88-vdW is close kin to rev-vdW-DF2, so their agreement shows little. RPBE has no dispersion, so it binds large fragments too weakly, to the slab and to each other. A star marks what is adsorbed. Energies are electronic, with no zero-point energy unless they say so. PET-MAD ran with D3 dispersion. The slab is Mo24Si60, with its lowest 48 atoms held, in a cell of 1.24 nm² by 27.5 Å, with a dipole correction. Its k-mesh is 2×2 shifted for structures and 3×3 for energies, which are extrapolated from a Gaussian smearing of 0.2 eV. Each energy had a search for lower electronic states. rev-vdW-DF2's also tested for a magnet, and the other methods have spin only where it found one. In a bond or a structure the slab's atoms are marked (s) and the layer's (l), and z is from the slab's highest atom under the layer alone. Atoms count as bonded within 1.22 times the sum of their covalent radii plus 0.1 Å, and hollows of different stacking aren't told apart. Wavenumbers are with the slab held still, so by the reduced mass the stretch of a bond to one of its atoms is too low, by up to about half where that atom is much the lighter. The layer is held still too, so the stretch of a heavy atom's bond to one of its light atoms can be several times too low. The layer's copies are spectators, and whatever the equation names is added to them. Every structure has that same count, which stay whole on the slab but are arranged anew, and its energy is taken against the layer alone, as its own search arranged it, which needn't be the lowest way. What is added can squeeze the spectators into the rest of a small cell, which can cost more than on a wide face at this coverage. Only a metal atom that is added, bare or in a complex, may bond to spectators, and not if one of its ligands is their like. Any other bond to one counts as another species, and so as another step. Whether such a layer would form, or last at a process's temperature, isn't tested here.", "the_layer_alone_in_rev-vdW-DF2": {"copies_by_their_bonds": {"F to 1 Si": 13, "F to 1 Mo and 1 Si": 3, "F to 2 Si": 2}, "it_rebuilds_the_face": "It moves atoms of the slab by up to about 1.5 Å."}, "known_errors": ["Against 9 binding energies of H, O and small molecules on Ru, Rh and Ir, derived from measurements, the mean absolute error was 0.33 eV (29% of the mean size) in rev-vdW-DF2, 0.49 (43%) in r²SCAN+rVV10, 0.33 (29%) in optB88-vdW and 0.29 (25%) in RPBE. In rev-vdW-DF2, all of them were too strong. RPBE's error is mostly that of NH₃ and two alkanes, which it binds too weakly or not at all. In rev-vdW-DF2, 7 differences between them of over 0.2 eV (0.61 on average) were 25% off, and 100% had the right sign. So rev-vdW-DF2 missed our pass mark (0.2 eV and 25%, with differences under 50% off and 85% right in sign). Trends between faces are barely tested. No measured case had a halogen, a precursor or a large ligand, or was on Mo or a compound.", "That check is of clean faces. Among spectators only two values were checked, water's binding among O on Ru and CO's barrier to burning among O on Rh (with 0.44 of a layer, against the measured 0.5), and the mean absolute error was 0.18 eV (20% of the mean size) in rev-vdW-DF2, 0.33 (37%) in r²SCAN+rVV10, 0.18 (21%) in optB88-vdW and 0.27 (30%) in RPBE. These are too few for a pass.", "A lower arrangement may exist. A fragment that is no step's reactant has seldom had such a start.", "Of 161 random states and tops on covered faces, a search twice as long from another seed found one lower by over 0.1 eV for 29 (18%), by 1.12 eV at most, and only a higher one for 25. It found one for 1 of the 2 that had none.", "In 14 random cases with no spin in the narrower cells, VASP's r²SCAN+rVV10 gave the saddles' heights over their two ends within 0.008 eV of this program's on average (1.0% of their mean size), and 0.04 eV at worst."], "search": "The learned potential PET-MAD relaxed 56 starts, and then 32 changes to the lowest. The starts brought the free molecule down onto the layer or into a hole in it, or took its poses from the clean face, so a lower form may lie behind a barrier. Some were set aside, as one of the slab's atoms left its site (11 starts). Another learned potential relaxed the lowest again. DFT relaxed 5 of the proposed structures.", "reaction": "SiH3CH3(g) → SiH3CH3*", "its_energy_eV": {"covered": {"rev-vdW-DF2": -0.26, "r²SCAN+rVV10": -0.29, "optB88-vdW": -0.38, "RPBE": 0.17, "range": "0.55 eV, 200% of their mean size (0.12 eV without RPBE)", "signs": "differ, but only by RPBE's"}, "clean": {"rev-vdW-DF2": -0.32, "r²SCAN+rVV10": -0.32, "optB88-vdW": -0.38, "RPBE": 0.14}}, "rise_from_the_clean_face_eV": {"rev-vdW-DF2": 0.05, "r²SCAN+rVV10": 0.03, "optB88-vdW": 0.0, "RPBE": 0.03, "range": "0.05 eV, of values near zero (0.05 eV without RPBE)", "signs": "too near zero to tell"}, "in_rev-vdW-DF2": {"bonded": "it lies clear of the slab", "bonded_on_the_clean_face": "no bond to the slab", "bonds_to_the_slab_Å": "none, and the nearest contact is 3.43 Å", "own_bonds_Å": {"C1–H2": 1.1, "C1–H3": 1.1, "C1–H4": 1.1, "C1–Si5": 1.88, "Si5–H6": 1.49, "Si5–H7": 1.49, "Si5–H8": 1.49}, "bader_charge_e": 0.03, "bader_charges_e": {"C1": -0.69, "H2": 0.0, "H3": 0.02, "H4": 0.01, "Si5": 2.67, "H6": -0.66, "H7": -0.65, "H8": -0.66}, "work_function_eV": {"the_layer_alone": 6.87, "with_it": 6.91}, "wavenumbers_cm-1": "38 42 57 60 95 96 209 514 516 681 856 868 917 930 932 1230 1413 1415 2161 2163 2166 2945 3020 3026", "to_the_nearest_spectators_Å": ["H4–F(l) 2.72", "H2–F(l) 2.78", "H2–F(l) 3.02"], "structure_Å": "C1 0.00 0.00 2.68; H2 -0.72 0.47 2.00; H3 -0.55 -0.74 3.28; H4 0.76 -0.53 2.09; Si5 0.82 1.29 3.79; H6 1.78 0.63 4.71; H7 1.55 2.30 2.97; H8 -0.22 2.00 4.60; F(l) 0.46 -2.05 -0.14; F(l) -1.82 -1.33 0.20; F(l) -2.84 1.07 -0.07"}, "notes_on_the_results": {"doubts": ["SiH3CH3*, with the layer, moves an atom of the slab by about 1.46 Å, so it doesn't simply lie on the face as that was cut."]}, "run_times": ["a search for a fragment's layers with the learned potential PET-MAD (113 atoms): 2,383 s on 16 vCPUs (AMD EPYC).", "anneals by molecular dynamics, and relaxations with a learned potential, and not DFT (102 atoms): 85 s on one shared H100.", "relaxations with a learned potential, and not DFT, 2 runs (102 to 110 atoms): 2 to 3 s each on one shared H100.", "rev-vdW-DF2 relaxation of a slab in our DFT code, 9 runs (102 to 110 atoms): 80 to 319 s each on 16 vCPUs (AMD EPYC, Intel Xeon).", "rev-vdW-DF2 single point on a slab in our DFT code, with a search for lower electronic states, 4 runs (102 to 110 atoms): 32 to 591 s each on 16 vCPUs (AMD EPYC, Intel Xeon).", "a search for a fragment's poses with the learned potential PET-MAD (92 atoms): 334 s on 16 vCPUs (AMD EPYC).", "a search for a fragment's poses among spectators with the learned potential PET-MAD (110 atoms): 648 s on 16 vCPUs (AMD EPYC).", "r²SCAN+rVV10 single point on a slab in our DFT code, with a search for lower electronic states, 2 runs (102 to 110 atoms): 137 to 321 s each on 16 vCPUs (AMD EPYC, Intel Xeon).", "optB88-vdW single point on a slab in our DFT code, with a search for lower electronic states, 2 runs (102 to 110 atoms): 53 to 64 s each on 16 vCPUs (AMD EPYC, Intel Xeon).", "RPBE single point on a slab in our DFT code, with a search for lower electronic states, 2 runs (102 to 110 atoms): 32 to 56 s each on 16 vCPUs (AMD EPYC).", "rev-vdW-DF2 force constants of an adsorbate by finite differences in our DFT code, 2 runs (110 atoms): 357 to 610 s each on 16 vCPUs (AMD EPYC, Intel Xeon)."]}